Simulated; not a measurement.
{"formula": "Ti5CrFe4", "space_group": "P4/mmm", "property": "electric field gradients and quadrupole couplings", "method": {"name": "r²SCAN", "program": "dft", "known_error": "In our tests on 74 crystals, none a known magnet or with a U, 83 quadrupole couplings lay typically 10% from the measured ones, but small ones can be far off, and in four salts with nearly degenerate d orbitals Fe's Mössbauer splittings were mostly 1.6 to 3 times too large."}, "notes": ["The gradients are for atoms at rest. Vzz is the tensor's principal value of largest size. A coupling is the size of eQVzz/h, for the isotope's tabulated quadrupole moment Q (Stone, IAEA, INDC(NDS)-0833, 2021). A site's number counts its element's sites in the structure's order.", "The gradients are those of the magnetic state, whose order, uneven filling of the orbitals or slight distortion can give a site a gradient or an asymmetry that the structure's symmetry forbids. Where it makes a site's atoms differ, the largest is given. An NQR line leaves out the hyperfine field of that order, which would split it.", "The remaining notes are on the crystal's structure and ground state.", "r²SCAN puts the magnetic metals Cr, Fe and Co too low in energy beside many of their compounds, so one that has been made can seem unstable, most of all where that element is among its competing phases.", "r²SCAN can give a metal moments that are too large, or that the real one lacks, and can choose the wrong order."], "caution": "Some of these results are doubtful; see the notes after them.", "values": {"sites": {"Ti1": {"Vzz_1e21_V_per_m2": 0.07, "asymmetry": 0.0, "Vzz_axis": "along c", "isotope": "49Ti", "quadrupole_coupling_size_MHz": 0.44, "highest_NQR_line_MHz": 0.094}, "Ti2": {"Vzz_1e21_V_per_m2": 0.05, "asymmetry": 0.0, "Vzz_axis": "along c", "isotope": "49Ti", "quadrupole_coupling_size_MHz": 0.313, "highest_NQR_line_MHz": 0.067}, "Ti3": {"Vzz_1e21_V_per_m2": -0.08, "asymmetry": 0.0, "Vzz_axis": "along c", "isotope": "49Ti", "quadrupole_coupling_size_MHz": 0.497, "highest_NQR_line_MHz": 0.106}, "Cr": {"Vzz_1e21_V_per_m2": 3.33, "asymmetry": 0.0, "isotope": "53Cr", "quadrupole_coupling_size_MHz": 12.1, "highest_NQR_line_MHz": 6.04}, "Fe1": {"Vzz_1e21_V_per_m2": -0.54, "asymmetry": 0.0}, "Fe2": {"Vzz_1e21_V_per_m2": -0.61, "asymmetry": 0.0}}}, "structure": {"cell": {"a": 2.951, "c": 14.959}, "sites": [["Ti", "1a", 0, 0, 0], ["Ti", "2g", 0, 0, 0.1966], ["Ti", "2g", 0, 0, 0.3927], ["Cr", "1d", 0.5, 0.5, 0.5], ["Fe", "2h", 0.5, 0.5, 0.0977], ["Fe", "2h", 0.5, 0.5, 0.2933]], "relaxed_in": "r²SCAN", "starting_structure": "a calculated one from the Alexandria database"}, "ground_state": {"method": "r²SCAN", "program": "dft", "energy_above_hull_meV_per_atom": 27, "magnetic_order": "ferromagnetic", "kind_of_order_is_decided_in_this_method": false}, "notes_on_the_results": {"notes": ["At Ti1, a coarser mesh of k-points changes the gradient by 22%.", "At Ti2, a coarser mesh of k-points changes the gradient by 30%.", "At Ti3, a coarser mesh of k-points changes the gradient by 28%.", "At Cr, Fe1 and Fe2, a coarser mesh of k-points may change the gradient by up to a quarter, or by 0.04 × 10²¹ V/m² where it is small.", "The remaining notes are on the crystal's structure and ground state.", "The magnetic order is undecided, since the lowest states are too close to rank with confidence."]}, "run_times": {"this_property": ["r²SCAN single point with electric field gradients, 2 runs (10 atoms, spin-polarised): 64 s (1,350 k-points) and 2.7 min (3,136 k-points) on 16 vCPUs (AMD EPYC)."]}}